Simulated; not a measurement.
{"series": "Ru adatoms on Cu(110), under strain", "what_changes": "the biaxial strain", "about": "These values are gathered from the members' own records, and the series may have further members that aren't given here. A pair of members is compared in the methods that have both. The methods disagree on it if two put it in opposite orders, each by more than any stated margin, and it's otherwise too close to tell if one is within that margin. Signs are counted likewise. A percentage is null where the mean size is within the margin. Agreement between methods doesn't show that they're right.", "quantities": [{"quantity": "barrier for hopping, in the easiest direction, in eV", "methods_and_checks": [{"for": ["3% of biaxial compression", "1.5% of biaxial tension", "3% of biaxial tension"], "about": "Plane-wave PAW in the DFT code. Sites and paths were searched on a learned potential that was corrected to each member's first method, and were converged in every semilocal one, while any hybrid's values are single points. A barrier for hopping is the highest saddle on the lowest route that was found from the adatom's lowest site to a copy of it, less that site's energy. On flat faces, mostly of metals, r²SCAN+rVV10's barriers have a median error of 26% against 87 measurements, which misses our mark of 20%. No strained, capped, alloyed or partly covered metal was among them."}, {"for": ["no strain"], "about": "Plane-wave PAW in the DFT code. Sites and paths were searched on a learned potential that was corrected to each member's first method, and were converged in every semilocal one, while any hybrid's values are single points. A barrier for hopping is the highest saddle on the lowest route that was found from the adatom's lowest site to a copy of it, less that site's energy. On flat faces, mostly of metals, r²SCAN+rVV10's barriers have a median error of 26% against 87 measurements, which misses our mark of 20%."}], "members": [{"member": "3% of biaxial compression", "note": "Its own record lists a doubt, and the adatom is only metastable on the surface. A rearranged structure has an adsorption energy of -4.60 eV in r²SCAN+rVV10.", "r²SCAN+rVV10": 0.431, "RPBE": 0.353}, {"member": "no strain", "note": "Its own record lists a doubt, and the adatom is only metastable on the surface. A rearranged structure has an adsorption energy of -4.63 eV in r²SCAN+rVV10.", "r²SCAN+rVV10": 0.495, "PBEsol": 0.437, "RPBE": 0.397}, {"member": "1.5% of biaxial tension", "note": "Its own record lists a doubt, and the adatom is only metastable on the surface. A rearranged structure has an adsorption energy of -4.68 eV in r²SCAN+rVV10.", "r²SCAN+rVV10": 0.473, "PBEsol": 0.43, "RPBE": 0.391}, {"member": "3% of biaxial tension", "note": "Its own record lists a doubt, and the adatom is only metastable on the surface. A rearranged structure has an adsorption energy of -4.72 eV in r²SCAN+rVV10.", "r²SCAN+rVV10": 0.44, "PBEsol": 0.402, "RPBE": 0.365}], "agreement": {"margin": 0.02, "all methods": {"on_each_member's_sign": {"agree": 4, "disagree": 0}, "on_each_pair's_order": {"agree": 4, "disagree": 0, "too_close_to_tell": 2}}, "RPBE against r²SCAN+rVV10": {"on_each_member's_sign": {"agree": 4, "disagree": 0}, "on_each_pair's_order": {"agree": 4, "disagree": 0, "too_close_to_tell": 2}, "mean_difference": -0.0832, "mean_absolute_difference_as_percent_of_the_mean_size": 18.1, "mean_absolute_difference_in_changes_between_members_as_percent_of_their_mean_size": 32.4}, "PBEsol against r²SCAN+rVV10": {"on_each_member's_sign": {"agree": 3, "disagree": 0}, "on_each_pair's_order": {"agree": 2, "disagree": 0, "too_close_to_tell": 1}, "mean_difference": -0.0463, "mean_absolute_difference_as_percent_of_the_mean_size": 9.9, "mean_absolute_difference_in_changes_between_members_as_percent_of_their_mean_size": 36.4}}}, {"quantity": "barrier for hopping, in any other direction, in eV", "methods_and_checks": [{"for": ["3% of biaxial compression", "1.5% of biaxial compression", "1.5% of biaxial tension", "3% of biaxial tension"], "about": "Plane-wave PAW in the DFT code. Sites and paths were searched on a learned potential that was corrected to each member's first method, and were converged in every semilocal one, while any hybrid's values are single points. A barrier for hopping is the highest saddle on the lowest route that was found from the adatom's lowest site to a copy of it, less that site's energy. On flat faces, mostly of metals, r²SCAN+rVV10's barriers have a median error of 26% against 87 measurements, which misses our mark of 20%. No strained, capped, alloyed or partly covered metal was among them."}, {"for": ["no strain"], "about": "Plane-wave PAW in the DFT code. Sites and paths were searched on a learned potential that was corrected to each member's first method, and were converged in every semilocal one, while any hybrid's values are single points. A barrier for hopping is the highest saddle on the lowest route that was found from the adatom's lowest site to a copy of it, less that site's energy. On flat faces, mostly of metals, r²SCAN+rVV10's barriers have a median error of 26% against 87 measurements, which misses our mark of 20%."}], "members": [{"member": "3% of biaxial compression", "note": "Its own record lists a doubt, and the adatom is only metastable on the surface. A rearranged structure has an adsorption energy of -4.60 eV in r²SCAN+rVV10.", "r²SCAN+rVV10": 1.862, "PBEsol": 2.266, "RPBE": 1.773}, {"member": "1.5% of biaxial compression", "r²SCAN+rVV10": 1.913, "PBEsol": 2.271, "RPBE": 1.785}, {"member": "no strain", "note": "Its own record lists a doubt, and the adatom is only metastable on the surface. A rearranged structure has an adsorption energy of -4.63 eV in r²SCAN+rVV10.", "r²SCAN+rVV10": 1.907, "PBEsol": 2.206, "RPBE": 1.752}, {"member": "1.5% of biaxial tension", "note": "Its own record lists a doubt, and the adatom is only metastable on the surface. A rearranged structure has an adsorption energy of -4.68 eV in r²SCAN+rVV10.", "r²SCAN+rVV10": 1.854, "PBEsol": 2.065, "RPBE": 1.69}, {"member": "3% of biaxial tension", "note": "Its own record lists a doubt, and the adatom is only metastable on the surface. A rearranged structure has an adsorption energy of -4.72 eV in r²SCAN+rVV10.", "r²SCAN+rVV10": 1.773, "PBEsol": 1.856, "RPBE": 1.546}], "agreement": {"margin": 0.02, "all methods": {"on_each_member's_sign": {"agree": 5, "disagree": 0}, "on_each_pair's_order": {"agree": 6, "disagree": 1, "too_close_to_tell": 3}}, "PBEsol against r²SCAN+rVV10": {"on_each_member's_sign": {"agree": 5, "disagree": 0}, "on_each_pair's_order": {"agree": 6, "disagree": 1, "too_close_to_tell": 3}, "mean_difference": 0.271, "mean_absolute_difference_as_percent_of_the_mean_size": 14.6, "mean_absolute_difference_in_changes_between_members_as_percent_of_their_mean_size": 236.9}, "RPBE against r²SCAN+rVV10": {"on_each_member's_sign": {"agree": 5, "disagree": 0}, "on_each_pair's_order": {"agree": 6, "disagree": 1, "too_close_to_tell": 3}, "mean_difference": -0.153, "mean_absolute_difference_as_percent_of_the_mean_size": 8.2, "mean_absolute_difference_in_changes_between_members_as_percent_of_their_mean_size": 93.7}}}, {"quantity": "barrier for exchange with a surface atom, in eV", "methods_and_checks": [{"for": ["3% of biaxial compression", "1.5% of biaxial compression", "1.5% of biaxial tension", "3% of biaxial tension"], "about": "Plane-wave PAW in the DFT code. Sites and paths were searched on a learned potential that was corrected to each member's first method, and were converged in every semilocal one, while any hybrid's values are single points. In an exchange the adatom takes a surface atom's place, and that atom becomes the adatom. On flat faces, mostly of metals, r²SCAN+rVV10's barriers have a median error of 26% against 87 measurements, which misses our mark of 20%. No strained, capped, alloyed or partly covered metal was among them."}, {"for": ["no strain"], "about": "Plane-wave PAW in the DFT code. Sites and paths were searched on a learned potential that was corrected to each member's first method, and were converged in every semilocal one, while any hybrid's values are single points. In an exchange the adatom takes a surface atom's place, and that atom becomes the adatom. On flat faces, mostly of metals, r²SCAN+rVV10's barriers have a median error of 26% against 87 measurements, which misses our mark of 20%."}], "members": [{"member": "3% of biaxial compression", "note": "Its own record lists a doubt, and the adatom is only metastable on the surface. A rearranged structure has an adsorption energy of -4.60 eV in r²SCAN+rVV10.", "r²SCAN+rVV10": 0.242, "PBEsol": 0.181, "RPBE": 0.168}, {"member": "1.5% of biaxial compression", "r²SCAN+rVV10": 0.342, "PBEsol": 0.277, "RPBE": 0.247}, {"member": "no strain", "note": "Its own record lists a doubt, and the adatom is only metastable on the surface. A rearranged structure has an adsorption energy of -4.63 eV in r²SCAN+rVV10.", "r²SCAN+rVV10": 0.409, "PBEsol": 0.333, "RPBE": 0.301}, {"member": "1.5% of biaxial tension", "note": "Its own record lists a doubt, and the adatom is only metastable on the surface. A rearranged structure has an adsorption energy of -4.68 eV in r²SCAN+rVV10.", "r²SCAN+rVV10": 0.439, "PBEsol": 0.361, "RPBE": 0.33}, {"member": "3% of biaxial tension", "note": "Its own record lists a doubt, and the adatom is only metastable on the surface. A rearranged structure has an adsorption energy of -4.72 eV in r²SCAN+rVV10.", "r²SCAN+rVV10": 0.431, "PBEsol": 0.356, "RPBE": 0.327}], "agreement": {"margin": 0.02, "all methods": {"on_each_member's_sign": {"agree": 5, "disagree": 0}, "on_each_pair's_order": {"agree": 9, "disagree": 0, "too_close_to_tell": 1}}, "PBEsol against r²SCAN+rVV10": {"on_each_member's_sign": {"agree": 5, "disagree": 0}, "on_each_pair's_order": {"agree": 9, "disagree": 0, "too_close_to_tell": 1}, "mean_difference": -0.071, "mean_absolute_difference_as_percent_of_the_mean_size": 19.1, "mean_absolute_difference_in_changes_between_members_as_percent_of_their_mean_size": 9.3}, "RPBE against r²SCAN+rVV10": {"on_each_member's_sign": {"agree": 5, "disagree": 0}, "on_each_pair's_order": {"agree": 9, "disagree": 0, "too_close_to_tell": 1}, "mean_difference": -0.098, "mean_absolute_difference_as_percent_of_the_mean_size": 26.3, "mean_absolute_difference_in_changes_between_members_as_percent_of_their_mean_size": 17.2}}}, {"quantity": "adsorption energy, in eV", "methods_and_checks": ["Plane-wave PAW in the DFT code. Sites and paths were searched on a learned potential that was corrected to each member's first method, and were converged in every semilocal one, while any hybrid's values are single points. An adsorption energy is from the clean slab and the free atom, and is negative where the atom binds. Against 26 measured adsorption energies of metal atoms, nearly all on metals, r²SCAN+rVV10's median error is 26% (0.53 eV; always guessing the measured median gives 15%), and it binds too strongly in 21. That misses our mark of 10%."], "members": [{"member": "3% of biaxial compression", "note": "Its own record lists a doubt, and the adatom is only metastable on the surface. A rearranged structure has an adsorption energy of -4.60 eV in r²SCAN+rVV10.", "r²SCAN+rVV10": -4.425, "PBEsol": -5.157, "RPBE": -3.725}, {"member": "1.5% of biaxial compression", "r²SCAN+rVV10": -4.413, "PBEsol": -5.121, "RPBE": -3.702}, {"member": "no strain", "note": "Its own record lists a doubt, and the adatom is only metastable on the surface. A rearranged structure has an adsorption energy of -4.63 eV in r²SCAN+rVV10.", "r²SCAN+rVV10": -4.434, "PBEsol": -5.108, "RPBE": -3.686}, {"member": "1.5% of biaxial tension", "note": "Its own record lists a doubt, and the adatom is only metastable on the surface. A rearranged structure has an adsorption energy of -4.68 eV in r²SCAN+rVV10.", "r²SCAN+rVV10": -4.442, "PBEsol": -5.096, "RPBE": -3.688}, {"member": "3% of biaxial tension", "note": "Its own record lists a doubt, and the adatom is only metastable on the surface. A rearranged structure has an adsorption energy of -4.72 eV in r²SCAN+rVV10.", "r²SCAN+rVV10": -4.45, "PBEsol": -5.09, "RPBE": -3.703}], "agreement": {"margin": 0.02, "all methods": {"on_each_member's_sign": {"agree": 5, "disagree": 0}, "on_each_pair's_order": {"agree": 0, "disagree": 3, "too_close_to_tell": 7}}, "PBEsol against r²SCAN+rVV10": {"on_each_member's_sign": {"agree": 5, "disagree": 0}, "on_each_pair's_order": {"agree": 0, "disagree": 3, "too_close_to_tell": 7}, "mean_difference": -0.682, "mean_absolute_difference_as_percent_of_the_mean_size": 15.4, "mean_absolute_difference_in_changes_between_members_as_percent_of_their_mean_size": null}, "RPBE against r²SCAN+rVV10": {"on_each_member's_sign": {"agree": 5, "disagree": 0}, "on_each_pair's_order": {"agree": 0, "disagree": 1, "too_close_to_tell": 9}, "mean_difference": 0.732, "mean_absolute_difference_as_percent_of_the_mean_size": 16.5, "mean_absolute_difference_in_changes_between_members_as_percent_of_their_mean_size": null}}}]}